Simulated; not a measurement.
{"formula": "LaMg2VN4", "space_group": "Pmn2_1", "property": "dielectric response", "method": {"name": "r²SCAN perturbation theory, at 0 K", "program": "dft", "known_error": "In our tests against measurements, in r²SCAN, electronic permittivities over 5, in transition metals' compounds, were typically 16% too high (12 crystals), and static ones under 20 in those compounds were 13% off (10, mostly measured at room temperature)."}, "notes": ["The indices and the reflectance, at normal incidence, hold well below the gap and above the vibrations, and the polarisability is by Clausius and Mossotti's relation. A single permittivity is a mean over directions, and the single index and the reflectance follow from the mean electronic permittivity. The principal indices are listed lowest first, and the birefringence is their spread.", "Tensors have x along a and y in the plane of a and b, and a Born tensor is that of the atom at its site's listed position, with a row for each direction of the field. An element's sites are numbered in the structure's order.", "The listed frequencies are harmonic, at Γ and transverse, with each degenerate set given once. Stability away from Γ wasn't calculated.", "The static permittivity is for a cell that keeps its shape, so it leaves out any part from a piezoelectric strain.", "The remaining notes are on the crystal's structure and ground state.", "The gap in r²SCAN is typically 20 to 30% too narrow, by our tests."], "caution": "Some of these results are doubtful; see the notes after them.", "structure": {"cell": {"a": 7.1, "b": 5.826, "c": 5.427}, "sites": [["La", "2a", 0, 0.1499, 0], ["Mg", "4b", 0.2454, 0.3397, 0.485], ["V", "2a", 0, 0.8051, 0.4786], ["N", "2a", 0, 0.1201, 0.5212], ["N", "2a", 0, 0.7665, 0.1488], ["N", "4b", 0.2074, 0.6729, 0.6067]], "relaxed_in": "r²SCAN", "starting_structure": "a calculated one from the Alexandria database"}, "values": {"static_permittivity": 14.9, "electronic_permittivity": 5.92, "ionic_permittivity": 9.01, "refractive_index": 2.43, "principal_refractive_indices": [2.341, 2.428, 2.526], "birefringence": 0.185, "reflectance_below_the_gap": 0.174, "electronic_polarisability_Å3_per_formula_unit": 16.6, "static_permittivity_tensor": [[16.2, 0, 0], [0, 11.9, 0], [0, 0, 16.7]], "electronic_permittivity_tensor": [[6.38, 0, 0], [0, 5.48, 0], [0, 0, 5.89]], "born_charges_e": [{"site": "La", "mean": 4.12, "tensor": [[5.02, 0, 0], [0, 3.36, -0.17], [0, -0.76, 3.97]]}, {"site": "Mg", "mean": 2.12, "tensor": [[1.88, -0.23, -0.22], [0.07, 2.4, 0.16], [0.36, -0.17, 2.1]]}, {"site": "V", "mean": 3.16, "tensor": [[3.8, 0, 0], [0, 2.39, -0.42], [0, -0.19, 3.29]]}, {"site": "N1", "mean": -2.69, "tensor": [[-1.71, 0, 0], [0, -3.55, -0.39], [0, -0.42, -2.83]]}, {"site": "N2", "mean": -2.75, "tensor": [[-1.5, 0, 0], [0, -2.23, 0.03], [0, 0.32, -4.52]]}, {"site": "N3", "mean": -3.04, "tensor": [[-4.68, 0.64, -0.74], [0.54, -2.38, 0.43], [-0.94, 0.46, -2.05]]}], "infrared_active_frequencies_cm-1": [99, 106, 157, 165, 175, 221, 226, 257, 273, 295, 311, 323, 327, 329, 334, 371, 376, 386, 392, 431, 434, 449, 489, 495, 522, 526, 534, 535, 638, 672, 676, 683, 730, 820, 836], "permittivity_that_each_adds": [0.0, 0.01, 1.6, 0.55, 0.45, 0.04, 0.05, 0.02, 0.29, 0.02, 1.24, 0.37, 0.04, 0.09, 0.93, 0.43, 0.02, 0.0, 0.0, 0.07, 0.05, 0.01, 0.06, 0.13, 0.47, 0.1, 0.05, 0.01, 0.0, 0.68, 0.28, 0.9, 0.03, 0.0, 0.02], "other_optical_frequencies_cm-1": [77, 162, 244, 269, 308, 366, 413, 505, 526, 738], "highest_polar_longitudinal_frequency_cm-1": 849}, "ground_state": {"method": "r²SCAN", "program": "dft", "energy_above_hull_meV_per_atom": 0, "magnetic_order": "none"}, "notes_on_the_results": {"notes": ["The k-mesh may be coarse for the vibrations. It wasn't refined further, since a small error in their forces would change the static permittivity by under 4%.", "Of the 9.01 that the ions add to the mean permittivity, 1.60 comes from the vibration at 157 cm⁻¹ (kinetic energy 49% La, 23% N, 16% V and 12% Mg), 1.24 from that at 311 cm⁻¹ (42% Mg, 28% V and 27% N) and 0.93 from that at 334 cm⁻¹ (61% Mg, 22% N and 13% V). The polar vibrations' mean frequency, weighted by what each adds and taken over inverse squares, is 251 cm⁻¹.", "The lowest optical vibration's kinetic energy is 80% La and 12% N, and the highest one's 95% N."]}, "run_times": {"this_property": ["r²SCAN DFPT Γ-point phonons, permittivity and Born charges with their ground state (16 atoms, 72 k-points, further k-points of its own for the field's response): 48 s on 16 vCPUs (AMD EPYC)."]}}